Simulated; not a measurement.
{"formula": "TiNbSbO6", "space_group": "P-1", "property": "electric field gradients and quadrupole couplings", "method": {"name": "r²SCAN", "program": "dft", "known_error": "In our tests on 74 crystals, 83 quadrupole couplings of various elements lay typically 10% from the measured ones, and within 25% four times in five, though small ones can be far off."}, "notes": ["The gradients are for atoms at rest. Vzz is the tensor's principal value of largest size. A coupling is the size of eQVzz/h, for the isotope's tabulated quadrupole moment Q (Stone, IAEA, INDC(NDS)-0833, 2021). A site's number counts its element's sites in the structure's order.", "Spin–orbit coupling is left out, which can move the gradients at and beside Sb. In our tests it moved some heavy elements' by next to nothing, and Bi's in Bi₂Se₃ by over half.", "The remaining notes are on the crystal's structure and ground state.", "The gap in r²SCAN is typically 20 to 30% too narrow, by our tests."], "caution": "Some of these results are doubtful; see the notes after them.", "values": {"sites": {"Ti": {"Vzz_1e21_V_per_m2": -1.98, "asymmetry": 0.45, "isotope": "49Ti", "quadrupole_coupling_size_MHz": 11.8, "highest_NQR_line_MHz": 2.48}, "Nb": {"Vzz_1e21_V_per_m2": -5.0, "asymmetry": 0.68, "isotope": "93Nb", "quadrupole_coupling_size_MHz": 38.7, "highest_NQR_line_MHz": 6.2}, "Sb": {"Vzz_1e21_V_per_m2": -35.4, "asymmetry": 0.35, "Vzz_axis": "along a", "isotope": "121Sb", "quadrupole_coupling_size_MHz": 465, "highest_NQR_line_MHz": 136}, "O1": {"Vzz_1e21_V_per_m2": 1.47, "asymmetry": 0.34, "isotope": "17O", "quadrupole_coupling_size_MHz": 0.909, "highest_NQR_line_MHz": 0.267}, "O2": {"Vzz_1e21_V_per_m2": 1.63, "asymmetry": 0.17, "isotope": "17O", "quadrupole_coupling_size_MHz": 1.01, "highest_NQR_line_MHz": 0.301}, "O3": {"Vzz_1e21_V_per_m2": -2.85, "asymmetry": 0.37, "isotope": "17O", "quadrupole_coupling_size_MHz": 1.76, "highest_NQR_line_MHz": 0.515}, "O4": {"Vzz_1e21_V_per_m2": -3.56, "asymmetry": 0.8, "isotope": "17O", "quadrupole_coupling_size_MHz": 2.2, "highest_NQR_line_MHz": 0.602}, "O5": {"Vzz_1e21_V_per_m2": -7.22, "asymmetry": 0.84, "isotope": "17O", "quadrupole_coupling_size_MHz": 4.47, "highest_NQR_line_MHz": 1.21}, "O6": {"Vzz_1e21_V_per_m2": -6.49, "asymmetry": 0.98, "isotope": "17O", "quadrupole_coupling_size_MHz": 4.02, "highest_NQR_line_MHz": 1.07}}}, "structure": {"cell": {"a": 4.847, "b": 5.523, "c": 8.641, "alpha": 91.48, "beta": 106.28, "gamma": 90.81}, "sites": [["Ti", "2i", 0.0691, 0.3227, 0.152], ["Nb", "2i", 0.4107, 0.1816, 0.848], ["Sb", "2i", 0.3011, 0.7439, 0.5014], ["O", "2i", 0.0952, 0.9237, 0.7768], ["O", "2i", 0.1754, 0.4317, 0.7751], ["O", "2i", 0.2211, 0.6531, 0.0603], ["O", "2i", 0.3397, 0.1536, 0.0622], ["O", "2i", 0.3501, 0.4164, 0.3616], ["O", "2i", 0.4852, 0.0853, 0.6358]], "relaxed_in": "r²SCAN", "starting_structure": "a calculated one from the Materials Project"}, "ground_state": {"method": "r²SCAN", "program": "dft", "energy_above_hull_meV_per_atom": 7, "magnetic_order": "none"}, "notes_on_the_results": {"notes": ["By Löwdin's projections, Sb's p orbital along the axis of Vzz holds 0.80 electrons, and the two across it 0.50 each on average. These counts move charge from anions to cations, so they compare only between sites with like neighbours, and to about 0.03 electron. In our tests such counts followed large changes of a gradient, but not always those of about 10%.", "Where the asymmetry is near 1, Vzz's sign and axis say little."]}, "run_times": {"this_property": ["r²SCAN single point with electric field gradients (18 atoms, 192 k-points): 12 s on 16 vCPUs (AMD EPYC).", "r²SCAN single point (18 atoms, 192 k-points): 16 s on 16 vCPUs (AMD EPYC).", "Together these used 7.5 vCPU-minutes."]}}